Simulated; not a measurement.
{"material": "A free film of monoclinic (P2₁/c) ZrO2 with (-111) faces, 5 layers of cations thick, at -3% biaxial strain, bare", "series": ["A free film of monoclinic (P2₁/c) ZrO2 with (-111) faces, 5 layers of cations thick, bare. What changes is the strain.", "A free film of a compound in the phase monoclinic (P2₁/c) with (-111) faces, 5 layers of cations thick, at -3% biaxial strain, bare. What changes is the compound.", "A free film of ZrO2 with faces that come from the fluorite cube's {111}, 5 layers of cations thick, at -3% biaxial strain, bare. What changes is the phase and its face."], "method": "Plane-wave PAW DFT in VASP 6.6.1, with static nuclei and a 600 eV cutoff, on a neutral periodic film of Zr20O40 with 14 Å of vacuum and a dipole correction. It was cut from the crystal's r²SCAN+rVV10 structure (indexed on a cell of 5.130, 5.234 and 5.291 Å at 90.0°, 99.1° and 90.0°), with a face of 6.557 × 7.108 Å at 63.6°. Energies are on a 1×2 k-mesh that is shifted off Γ. Levels are on a 2×2 one with Γ, which can miss a band's edge, and so are HSE06's energies, as differences from r²SCAN+rVV10's. One-shot HSE06 is HSE06's energy and levels on r²SCAN+rVV10's orbitals, without self-consistency. There is no vibrational energy, substrate or electrode. The learned potential PET-MAD, with an electrostatic term of ours, relaxed 250 arrangements of a face on 1 cut between the layers of cations, with the inside held, and then 10 whole films. It also relaxed 5 starts made from the forms that like films take at another thickness or strain, in a smaller cell or in a like compound. This film comes from such a start. With steps from PET-MAD, r²SCAN+rVV10 relaxed 2 structures, and this is the lowest that keeps the phase. The others ended +0.05 eV from it. No larger cell was searched, and no other phase unless this film or a like one fell into it. Every atom was free, with no symmetry. The other functionals' values are single points on that structure and on its crystal's. By our own marks, a film keeps its phase if at most a twentieth of its middle layers' bonds break, as few are new, and as vectors they lie within 0.42 Å of the crystal's on average. A bond that moves by over 1.2 Å counts as broken.", "known_errors": ["r²SCAN+rVV10's bare surface energies, as means over Wulff shapes, against 17 measured on oxides, nearly all by calorimetry on powders: 28% off on average (our mark is 25%), and 7 are too large in size; the changes between them are 79% off (mark 50%), and 37 of 49 go the right way. This missed our marks. The measurements disagree too: monoclinic ZrO2 has 3.45 J/m² by its heat of solution (Radha et al., 2009), and 1.93 by that of adsorbing water (Drazin and Castro, 2015).", "r²SCAN+rVV10's shifts of the outer atoms, against 18 from diffraction on TiO2, Al2O3, MgO and ZnO: 64% off on average (our mark is 40%), and 12 are too large in size; 16 of 18 have the right sign. This missed our marks.", "The crystals' ionisation energies in HSE06, one-shot or self-consistent, against 9 from photoemission on oxides and GaN: 7% off on average (our mark is 10%), and 3 are too large in size; the changes between them are 71% off (mark 50%), and 24 of 27 go the right way. This missed our marks.", "A search with twice the effort, from another seed, found a lower form, by over 0.02 J/m², in 0 of 40 bare films that keep their phase. The largest gain was 0.00 J/m², or 0% of their mean surface energy.", "The records give the forms so found, but a film with no such start may have missed as much.", "In PBEsol, Quantum ESPRESSO's energies for each area differ from VASP's by 1.1% on average, in 82 of our bare films.", "On average over the 319 of our bare ZrO2 films that had both, one-shot HSE06 differs from self-consistent HSE06 by 0.2% in the energy for each area, +0.05 eV (+0.6%) in the ionisation energy and +0.12 eV (+2.4%) in the gap."], "thickness_at_the_crystal's_density_nm": 1.6, "r²SCAN+rVV10_phase": "Of the 50 bonds that its middle has as cut, it has broken 0, and it has made 0 new. As vectors they lie 0.25 Å from the crystal's. The coordination there is 6.7. So it keeps its phase.", "energies": {"about": "The film's energy over that of its crystal under the same strain, for the area of its two faces, so it's their mean.", "surface_energy_J_per_m2": {"r²SCAN+rVV10": 1.254, "r²SCAN": 0.999, "PBEsol": 0.966, "LDA": 1.216, "one-shot HSE06": 0.884, "spread_as_percent_of_the_main_value": 30}, "the_compound's_usual_phase": "monoclinic (P2₁/c)", "the_film's_energy_over_that_phase's_crystal_meV_per_cation": {"r²SCAN+rVV10": 414.2, "r²SCAN": 363.0, "PBEsol": 321.9, "LDA": 347.9, "one-shot HSE06": 317.7}, "its_own_crystal's_part_of_that_meV_per_cation": {"r²SCAN+rVV10": 87.4, "r²SCAN": 102.5, "PBEsol": 70.1, "LDA": 30.9, "one-shot HSE06": 87.5}}, "r²SCAN+rVV10_stress": {"about": "The film's stress beyond its crystal's, as the mean of its two faces. It's positive where a face would shrink, and x is along the cell's first axis.", "surface_stress_N_per_m": {"xx": 3.45, "yy": 5.55, "xy": 0.94}, "the_crystal's_own_GPa": {"xx": -13.12, "yy": -14.94, "xy": -1.81}}, "levels_eV": {"the_top's_vacuum_over_the_bottom's": {"r²SCAN+rVV10": 0.0, "r²SCAN": 0.0, "PBEsol": 0.0, "LDA": 0.0}, "about_the_edges": "Against the vacuum beside each face. The film's own edges are its last filled and first empty levels, wherever in the film they lie. The crystal's edges are those of the bulk, placed by the mean potential at the middle layers' cations, so they leave out surface states and confinement.", "the_film's_own_edges": {"r²SCAN+rVV10": {"top": {"ionisation_energy": 7.17, "electron_affinity": 3.04}, "bottom": {"ionisation_energy": 7.18, "electron_affinity": 3.04}, "gap": 4.14}, "one-shot HSE06": {"top": {"ionisation_energy": 7.92, "electron_affinity": 2.59}, "bottom": {"ionisation_energy": 7.93, "electron_affinity": 2.59}, "gap": 5.33}}, "the_crystal's_edges": {"r²SCAN+rVV10": {"top": {"ionisation_energy": 7.57, "electron_affinity": 3.21}, "bottom": {"ionisation_energy": 7.57, "electron_affinity": 3.21}, "gap": 4.36}, "one-shot HSE06": {"top": {"ionisation_energy": 8.31, "electron_affinity": 2.78}, "bottom": {"ionisation_energy": 8.31, "electron_affinity": 2.78}, "gap": 5.53}}}, "r²SCAN+rVV10_structure": {"about": "Coordinations are Hoppe's effective ones, with their weighted bond lengths. An anion's charge is Bader's, with its hydrogens'. A face's anions are those down to 1.2 Å under its outer layer of cations.", "space_group_within_0.05_A": "P-1", "its_cut_leaves_two_like_faces": true, "the_crystal": {"coordination": 6.8, "bond_A": 2.121, "bader_charge_e": 2.66, "anions": ["4 O on 3 cations at 2.08 Å, -1.31 e", "4 O on 4 cations at 2.17 Å, -1.35 e"]}, "layers_of_cations_from_the_top": {"coordination": [5.9, 6.8, 6.7, 6.8, 5.9], "bond_A": [2.107, 2.122, 2.12, 2.122, 2.107], "bader_charge_e": [2.64, 2.67, 2.67, 2.67, 2.64]}, "spacings_between_them_A": [3.255, 3.261, 3.261, 3.255], "their_changes_from_the_crystal's_percent": [1.5, 1.7, 1.7, 1.5], "each_face's_anions_and_any_foreign_ones_inside": {"top": ["1 O on 2 cations at 1.97 Å, -1.21 e", "4 O on 3 cations at 2.12 Å, -1.33 e", "2 O on 4 cations at 2.18 Å, -1.36 e"], "bottom": ["1 O on 2 cations at 1.97 Å, -1.21 e", "4 O on 3 cations at 2.12 Å, -1.33 e", "2 O on 4 cations at 2.18 Å, -1.37 e"]}, "cell_A": [[6.557, 0.0, 0.0], [3.158, 6.369, 0.0], [0.0, 0.0, 29.5]], "fractional_positions": {"O": "0.7274 0.2711 0.7632; 0.1216 0.3813 0.7504; 0.6510 0.8848 0.7475; 0.1028 0.9132 0.7363; 0.3586 0.5384 0.7160; 0.7690 0.5616 0.6946; 0.3124 0.0872 0.6886; 0.7123 0.1551 0.6798; 0.0307 0.6795 0.6532; 0.4154 0.7541 0.6411; 0.9660 0.2744 0.6354; 0.3791 0.3093 0.6155; 0.6505 0.9190 0.6067; 0.0609 0.9508 0.5851; 0.6158 0.4729 0.5796; 0.0016 0.5528 0.5686; 0.3255 0.0595 0.5420; 0.7081 0.1403 0.5307; 0.2653 0.6595 0.5252; 0.6734 0.6921 0.5045; 0.9463 0.3052 0.4955; 0.3543 0.3378 0.4748; 0.9113 0.8571 0.4693; 0.2939 0.9378 0.4580; 0.6179 0.4446 0.4314; 0.0037 0.5244 0.4204; 0.5584 0.0466 0.4149; 0.9689 0.0783 0.3933; 0.2402 0.6881 0.3845; 0.6534 0.7229 0.3646; 0.2041 0.2433 0.3589; 0.5888 0.3178 0.3468; 0.9070 0.8423 0.3203; 0.3071 0.9103 0.3114; 0.8506 0.4359 0.3054; 0.2609 0.4590 0.2841; 0.5167 0.0842 0.2637; 0.9685 0.1126 0.2526; 0.4978 0.6161 0.2496; 0.8920 0.7263 0.2368", "Zr": "0.4868 0.2243 0.7331; 0.0003 0.6781 0.7221; 0.9534 0.2292 0.7149; 0.4401 0.7834 0.7135; 0.7793 0.6084 0.6224; 0.2938 0.0665 0.6127; 0.7334 0.1634 0.6093; 0.2566 0.6144 0.5978; 0.0700 0.9982 0.5121; 0.5933 0.4460 0.5019; 0.0265 0.5512 0.4981; 0.5493 0.9991 0.4880; 0.3629 0.3830 0.4021; 0.8857 0.8340 0.3907; 0.3257 0.9307 0.3874; 0.8403 0.3887 0.3776; 0.1796 0.2140 0.2865; 0.6661 0.7681 0.2851; 0.6192 0.3193 0.2779; 0.1325 0.7732 0.2670"}}, "run_times": ["a crystal's r²SCAN+rVV10 relaxation in VASP, with steps from PET-MAD, 10 runs (12 to 24 atoms): 274 to 1,537 s each on 16 vCPUs (AMD EPYC, Intel Xeon).", "a crystal's r²SCAN+rVV10 relaxation in VASP, with steps from PET-MAD, 3 runs (12 atoms): 330 to 735 s each on 8 vCPUs (AMD EPYC, Intel Xeon).", "a search of the faces with the learned potential PET-MAD, 2 runs (60 atoms): 195 to 263 s each on 16 vCPUs (AMD EPYC).", "a film's r²SCAN+rVV10 relaxation in VASP, with steps from PET-MAD, 2 runs (60 atoms): 514 to 581 s each on 16 vCPUs (AMD EPYC).", "relaxations with the learned potential PET-MAD, 2 runs (60 atoms): 58 to 63 s each on 8 vCPUs (AMD EPYC, Intel Xeon).", "a film's single points in VASP, in r²SCAN+rVV10, r²SCAN, PBEsol and the LDA, with Bader's charges by critic2 (60 atoms): 999 s on 16 vCPUs (Intel Xeon).", "a film's one-shot HSE06 single point in VASP, after one in r²SCAN+rVV10 (60 atoms): 1,219 s on 16 vCPUs (Intel Xeon).", "a crystal's single points in VASP, in r²SCAN+rVV10, r²SCAN, PBEsol and the LDA, with Bader's charges by critic2, 2 runs (12 atoms): 243 to 253 s each on 8 vCPUs (AMD EPYC).", "a crystal's one-shot HSE06 single point in VASP, after one in r²SCAN+rVV10, 3 runs (12 atoms): 197 to 276 s each on 8 vCPUs (AMD EPYC).", "a crystal's single points in VASP, in r²SCAN+rVV10, r²SCAN, PBEsol and the LDA, with Bader's charges by critic2 (12 atoms): 179 s on 16 vCPUs (AMD EPYC)."]}